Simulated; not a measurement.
{"film": "amorphous In₂O₃", "defect": "one added H", "method": "Plane-wave PAW DFT in VASP 6.6.1, with the potentials In_d, Ga_d_GW, Zn, O and H, at 450 eV, in a periodic amorphous cell of about 72 metal atoms, made self-consistent at the one k-point (¼, ¼, ¼). Each run begins with a rough one in PBEsol, which in a charged cell gives a BRMIX warning, as it starts from neutral atoms. Every run is a single point at a structure that r²SCAN relaxed in our DFT code, in a cell that a learned potential had quenched. A defect's structure is a minimum from a search about one site. It needn't be the lowest there, nor its charge the stable one. The cell has one defect for about 100 O, and a uniform background cancels any charge. Its O are matched to the perfect film's by the least movement, which also names any vacant site, and a distance from the defect is from the nearest of that site and its H. The O K edge is the absorption of X-rays by one O's 1s electron, in the dipole approximation, as the mean of three polarisations. The cell is made self-consistent, without spin, with a whole 1s electron or half of one taken from that O and from the cell, in the meta-GGA r²SCAN or LAK. With that density held, the empty levels are found at four special k-points. A line's energy is its level, plus the cost in total energy of the whole hole in the same functional, plus one constant for each method, which puts crystalline ZnO's highest peak at 537.6 eV, the median of seven published spectra, which span 1.1 eV. Lines are Gaussians, 1 eV wide at half height, and there are no vibrations or excitations of a second electron. Everything is for 528 to 548 eV. The edge is where the cross-section first reaches 0.25 Mb, the mean energy is weighted by it, and a peak is a maximum that stands out by 3% of the highest. An initial-state shift is the depth of r²SCAN's 1s level with no hole, less the mean in the perfect cell. For that, the levels of the half of the atoms that lie furthest from the defect are aligned with the perfect cell's. The O is the hydroxyl's, or at a vacancy the one within 4 Å whose level the vacancy changes most, up or down. It's compared with the O at the same site of the perfect film. A film's spectrum would be the mean over all its O. The initial-state shifts aren't corrected for the charged defect's periodic images or background. In, Ga and Zn count as bonded to O within 2.65, 2.35 and 2.5 Å, and to H within 2.45, 2.2 and 2.25, and H to O within 1.3.", "film's_making": "The film is modelled by 7 cubic, periodic and stoichiometric cells of 180 atoms, with no surface and no hydrogen of their own. A learned potential cooled each from a melt, at 30 K/ps from 1,900 to 700 K, at no pressure. Most compositions were cooled more slowly, but those like this one then tend to crystallise. 5 more of this film's cells were dropped for beginning to crystallise. r²SCAN relaxed the cells to zero pressure, though a cube keeps a shear stress of about 1 GPa, and aged them: it put a vacancy (neutral, and +2) or a proton at each O, or a hydride beside each metal atom, relaxed, undid that and relaxed again, and kept any form that was over 0.04 eV lower with no O–O or metal–metal bond. A wider search can still find lower ones. A sputtered or ALD film isn't made so, and its structure may differ.", "known_errors": "At three sites in r²SCAN with a whole hole, a 3×3×3 mesh in place of the four k-points changed the cross-section by 1% on average, and moved the edge and peaks by at most 0.1 eV, though a faint peak can come or go. No larger cell was tried, and no second code has repeated a spectrum.", "lab_check": "Six measured peaks of crystalline β-Ga₂O₃, In₂O₃ and Mg(OH)₂ were compared with our nearest ones. On the scale that we had fixed beforehand, from the highest peaks of ZnO and MgO, r²SCAN's with a whole hole were 1.0 eV off on average, or 30% of the peaks' spacing, which misses our bar of 15%. That matched different peaks of MgO, so after seeing the spectra we set the scale here on ZnO alone. On it the miss is 0.5 eV (15%) with a whole hole in either functional, which is no fresh test. Half a hole does as well on the oxides, but gives no separate first peak in the hydroxide. The heights weren't checked, and we found no measured spectrum of a film like these or of a defect.", "series": "O K edges: added H atoms in amorphous In₂O₃", "cell": {"name": "cell 5, site 128", "atoms_with_no_defect": "In72 O108", "side_Å": 13.43, "film's_density_g/cm³": 6.77}, "charge": "+1", "hydrogen_is": "a hydroxyl", "atoms_within_4_Å_of_the_defect_or_described_below,_by_their_numbers_in_this_cell,_xyz_in_Å": "H 180: 0.00 0.00 0.00; O 162: 0.50 -0.28 0.80; O 100: -1.08 0.46 -1.41; In 44: 0.24 -2.38 0.88; O 172: 2.12 1.33 -0.73; In 14: -0.77 0.23 2.51; O 128: -0.43 2.15 1.61; In 8: -1.75 2.08 -0.14; O 154: -1.65 -2.25 0.00; In 34: 0.41 1.46 -2.39; O 115: -2.52 0.48 1.30; In 45: -1.43 -1.63 -2.06; In 66: 3.00 -0.47 -0.10; O 89: 2.04 -2.33 -0.34; In 6: 1.54 2.61 0.82; O 160: -0.03 3.07 -1.01; O 141: 0.44 -1.29 -2.95; O 155: -0.02 -1.89 2.99; In 59: -3.53 -1.24 0.45; O 139: 3.07 -0.93 2.12", "O": "atom 162", "is": "a hydroxyl's O", "neighbours_(and_how_many_O_each_metal_has)": "In at 2.12 Å (5 O), In at 2.19 Å (6 O); H at 0.988 Å", "from_the_defect_Å": 0.99, "in_the_perfect_film": "In at 2.06 Å (5 O), In at 2.12 Å (6 O), In at 2.35 Å (6 O)", "moved_from_there_Å": 0.26, "initial-state_shift_in_r²SCAN_eV": 0.63, "of_which_the_change_from_the_perfect_film_eV": 1.4, "absorption_in_the_perfect_film": {"cross-section_in_Mb_at_every_0.5_eV_from_528_eV": {"r²SCAN, whole hole": "0.00 0.00 0.02 0.06 0.12 0.23 0.41 0.63 0.79 0.79 0.65 0.51 0.45 0.45 0.52 0.60 0.61 0.56 0.55 0.59 0.66 0.74 0.78 0.75 0.66 0.57 0.47 0.38 0.32 0.31 0.33 0.36 0.35 0.35 0.37 0.38 0.39 0.40 0.42 0.45 0.46", "r²SCAN, half a hole": "0.00 0.02 0.05 0.10 0.17 0.29 0.47 0.69 0.86 0.88 0.75 0.60 0.52 0.54 0.64 0.68 0.66 0.62 0.62 0.66 0.76 0.89 0.94 0.90 0.87 0.75 0.57 0.44 0.39 0.40 0.41 0.40 0.40 0.42 0.42 0.43 0.43 0.45 0.48 0.50 0.53", "LAK, whole hole": "0.00 0.00 0.02 0.06 0.12 0.23 0.41 0.61 0.75 0.75 0.62 0.51 0.47 0.47 0.52 0.58 0.58 0.55 0.54 0.56 0.62 0.71 0.75 0.72 0.63 0.55 0.46 0.37 0.31 0.31 0.33 0.36 0.35 0.35 0.37 0.38 0.39 0.40 0.43 0.45 0.46"}, "peaks_in_eV_(and_Mb)": {"r²SCAN, whole hole": "532.2 (0.81), 535.8 (0.62), 539.0 (0.78)", "r²SCAN, half a hole": "532.3 (0.90), 535.5 (0.68), 538.9 (0.94)", "LAK, whole hole": "532.2 (0.77), 535.7 (0.59), 539.0 (0.75)"}, "edge_eV": {"r²SCAN, whole hole": 530.57, "r²SCAN, half a hole": 530.36, "LAK, whole hole": 530.56}, "mean_energy_eV": {"r²SCAN, whole hole": 538.37, "r²SCAN, half a hole": 538.36, "LAK, whole hole": 538.39}}, "absorption_with_the_defect": {"cross-section_in_Mb_at_every_0.5_eV_from_528_eV": {"r²SCAN, whole hole": "0.00 0.00 0.00 0.00 0.00 0.00 0.01 0.02 0.06 0.12 0.24 0.42 0.61 0.70 0.64 0.61 0.79 1.00 1.07 1.04 0.95 0.90 0.85 0.83 0.89 0.93 0.91 0.81 0.65 0.49 0.36 0.29 0.27 0.27 0.28 0.30 0.31 0.35 0.43 0.47 0.45", "r²SCAN, half a hole": "0.00 0.00 0.00 0.00 0.00 0.00 0.02 0.05 0.09 0.17 0.28 0.45 0.60 0.66 0.59 0.49 0.44 0.56 0.76 0.88 0.93 0.95 0.94 0.99 1.09 1.22 1.29 1.27 1.10 0.77 0.51 0.39 0.36 0.37 0.37 0.36 0.36 0.42 0.48 0.52 0.52", "LAK, whole hole": "0.00 0.00 0.00 0.00 0.00 0.00 0.00 0.02 0.05 0.11 0.21 0.37 0.56 0.68 0.67 0.64 0.81 1.04 1.07 1.02 0.93 0.88 0.84 0.79 0.82 0.87 0.88 0.80 0.66 0.50 0.38 0.31 0.27 0.27 0.28 0.30 0.32 0.34 0.41 0.46 0.45"}, "peaks_in_eV_(and_Mb)": {"r²SCAN, whole hole": "534.5 (0.70), 537.0 (1.07), 540.6 (0.93)", "r²SCAN, half a hole": "534.4 (0.66), 541.1 (1.29)", "LAK, whole hole": "534.7 (0.70), 536.8 (1.07), 540.8 (0.89)"}, "edge_eV": {"r²SCAN, whole hole": 533.02, "r²SCAN, half a hole": 532.88, "LAK, whole hole": 533.16}, "mean_energy_eV": {"r²SCAN, whole hole": 539.4, "r²SCAN, half a hole": 539.97, "LAK, whole hole": 539.44}}, "change_from_the_perfect_film_eV": {"edge": {"r²SCAN, whole hole": 2.45, "r²SCAN, half a hole": 2.52, "LAK, whole hole": 2.6}, "mean energy": {"r²SCAN, whole hole": 1.03, "r²SCAN, half a hole": 1.61, "LAK, whole hole": 1.05}}, "run_times": ["r²SCAN ground state, with core levels and field gradients, in VASP, 2 runs (180 to 181 atoms): 437 to 911 s each on 16 vCPUs (AMD EPYC).", "r²SCAN single point with a core hole, and its absorption at that density, in VASP, 2 runs (180 to 181 atoms): 2,180 to 2,271 s each on 16 vCPUs (AMD EPYC).", "r²SCAN single point with half a core hole, and its absorption at that density, in VASP, 2 runs (180 to 181 atoms): 2,264 to 2,578 s each on 16 vCPUs (AMD EPYC, Intel Xeon).", "LAK single point with a core hole, and its absorption at that density, in VASP, 2 runs (180 to 181 atoms): 1,527 to 2,181 s each on 16 vCPUs (AMD EPYC, Intel Xeon).", "LAK ground state, with core levels and field gradients, in VASP, 2 runs (180 to 181 atoms): 540 to 877 s each on 16 vCPUs (Intel Xeon)."]}